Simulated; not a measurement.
{"formula": "RbO2", "space_group": "Immm", "property": "orbital make-up of the electronic states", "method": {"name": "r²SCAN, with Löwdin's projections of the states", "program": "our DFT code", "known_error": "In our tests on 61 crystals, our DFT code and VASP agreed within 0.05 eV on a centre and 1 point on a share nine times in ten, but another choice of orbitals often changes a share by 10 to 60% of itself, and typically moves a centre by 0.1 eV, or by 0.3 for an early metal's d and 0.7 for a metal's p."}, "notes": ["Our DFT code projects the states on free atoms' orbitals, made orthogonal by Löwdin's method, and our own script averages over energy, so counts and shares are approximate.", "The remaining notes are on the crystal's structure and ground state.", "Where the moments lie on non-metals, the gap in r²SCAN can be far narrower than a hybrid functional's.", "r²SCAN can choose the wrong magnetic order, or give one to a crystal that really has none."], "caution": "The crystal's structure or ground state is in some doubt; see the notes after the results.", "structure": {"cell": {"a": 3.895, "b": 4.317, "c": 7.002}, "sites": [["Rb", "2a", 0, 0, 0], ["O", "4i", 0, 0, 0.4049]], "relaxed_in": "r²SCAN", "starting_structure": "a measured one from the Crystallography Open Database"}, "values": {"filled_shells": null, "shares_of_the_band_edges_percent": null}, "ground_state": {"method": "r²SCAN", "program": "our DFT code", "energy_above_hull_meV_per_atom": 0, "magnetic_order": "ferromagnetic", "kind_of_order_is_decided_in_this_method": false}, "notes_on_the_results": {"notes": ["A run for this analysis departs from the ground state's: the energy differs by over 25 meV per atom and the bands overlap by at least 0.18 eV where they had a gap of 0.21, though this report still divides filled states from empty ones at the valence-band top. So one of the two isn't converged, or they are in different states. For that reason its figures, which follow, don't count as the crystal's values. Filled states per atom, of the shells that this analysis covers, with their centre, and in brackets their mean energies around the 10% and the 90% mark: Rb 4p, 6.0 electrons at −10.98 eV (−11.25 to −10.48); O 2p, 4.5 electrons at −4.60 eV (−7.22 to −0.43). Energies are from the valence-band top, and states are counted down to −12 eV, or −17 for Rb 4p. A shell may have gaps between its marks, and a little weight in a distant band can pull either one far out.", "A run for this analysis departs from the ground state's: the energy differs by over 25 meV per atom and the bands overlap by at least 0.18 eV where they had a gap of 0.21, though this report still divides filled states from empty ones at the valence-band top. So one of the two isn't converged, or they are in different states. For that reason its figures, which follow, don't count as the crystal's values. States within 0.3 eV of the valence-band top: 97% O 2p and 3% in other orbitals. The highest filled state itself is 98% O 2p. States within 0.3 eV of the conduction-band bottom: 98% O 2p. The lowest empty state itself is 96% O 2p and 4% in other orbitals. The analysis covers only O 2p, so any other shell, such as the s of Rb, counts among the other orbitals, however large its part. The other spin's edge lies 0.59 eV below the top and 3.90 eV above the bottom. The top and the bottom have the same spin.", "The remaining notes are on the crystal's structure and ground state.", "Its volume ends 8% smaller than in the measured structure from which it began, which is beyond the usual error.", "The crystal's relaxation began in space group I4/mmm with 3 atoms in the primitive cell, and didn't keep that symmetry.", "The magnetic order is undecided, since an order that lay near or below parallel spins in rougher runs has no final run on this structure.", "The gap depends on the magnetic order: on the k-points of the final runs in r²SCAN, an order with opposed spins at +2.9 meV per O has a gap about 0.3 eV wider than the given order's."]}, "run_times": {"this_property": ["Our DFT code, r²SCAN single point with density of states, 2 runs (6 atoms, 15×15×15 k-mesh for the density of states, spin-polarised): 51 s (8×8×8 k-mesh) and 66 s (11×11×11 k-mesh) on 16 vCPUs (AMD EPYC)."]}}